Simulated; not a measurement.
{"formula": "AgCuHgGeS4", "space_group": "I-4", "property": "point defect", "of": {"defect": "Li on Hg's site"}, "method": {"name": "HSE06 supercell at one k-point, with the atoms held where r²SCAN left them after a search in PBEsol, and corrected for its size", "program": "VASP 6.6.1, with our DFT code for the band gap and the permittivities, and pydefect 0.10.1 for the correction", "known_error": "Only two deep acceptors' levels were checked, which were 0.06 and 0.13 eV deeper than measured."}, "notes": ["A shallow level's depth isn't the hybrid's own, since the model takes its mass and permittivity from the study in r²SCAN.", "The remaining notes are on the crystal's structure and ground state.", "r²SCAN puts Cu's and Ag's filled d levels too high, so such a compound's gap is typically 0.6 to 1.1 eV too narrow, and can close."], "caution": "Some of these results are doubtful; see the notes after them.", "values": {"host_band_gap_eV": 1.04, "stable_charges": [0, -1], "transition_levels": [{"charges": "0/-1", "above_valence_band_eV": 0.04, "below_conduction_band_eV": 0.99, "kind": "shallow acceptor"}]}, "structure": {"cell": {"a": 5.632, "c": 10.804}, "sites": [["Ag", "2a", 0, 0, 0], ["Cu", "2b", 0, 0, 0.5], ["Hg", "2c", 0, 0.5, 0.25], ["Ge", "2d", 0, 0.5, 0.75], ["S", "8g", 0.2051, 0.2579, 0.6237]], "relaxed_in": "r²SCAN", "starting_structure": "a calculated one from the Open Quantum Materials Database"}, "ground_state": {"method": "r²SCAN", "program": "our DFT code", "energy_above_hull_meV_per_atom": 6, "magnetic_order": "none"}, "notes_on_the_results": {"notes": ["Charges from +1 to −1 were calculated, in a supercell of 48 atoms whose images lie 10.4 Å apart. There, at one mean-value k-point, away from Γ, VASP relaxed six defect structures with PBEsol, and then, with r²SCAN, the best at each charge that the defect held. A relaxation stops, often at its first step in the second functional, once it is predicted to gain under 4 meV more in the first or 8 meV in the second, and that gain is counted. One that runs out of steps may have up to 50 meV left. The size correction (after Kumagai and Oba) uses a static permittivity of 11.8 to 16.1 by axis, from our DFT code's perturbation theory with r²SCAN. That functional gives this crystal a direct gap of only 0.28 eV, so the permittivity is a rough one, from a coarse k-mesh that avoids the points of high symmetry.", "VASP then ran HSE06 on two of the defect's structures and on the perfect cell, with the atoms held. Those are the states that were stable in r²SCAN or might become so, and the hybrid hasn't tested any other charge. The valence-band top is the perfect cell's highest level, moved by r²SCAN's step from its k-point to the true top, and the gap of 1.0 eV is HSE06's by our DFT code. These values leave out spin–orbit coupling, which narrows the ground state's gap by 0.03 eV.", "As the Fermi level rises through the gap, the defect's charge goes from 0 to −1. (0/−1) is shallow: no deeper state of its hole was found, and a hydrogen-like model with a calculated band mass of 0.69 free-electron masses binds it by roughly 0.045 eV. No positive state was found to be stable in the gap.", "Counting from the valence-band top, the study from r²SCAN's energies, in the same gap, has (0/−1) shallow, about 0.045 eV from the valence-band top by a hydrogen-like model.", "At a charge of −1, it has 4 S at 2.51 Å, where Hg had 4 S at 2.59 Å.", "In HSE06 some of the charge is in a band at a charge of 0, so that state is left out.", "These further numbers aren't settled. A state at a charge of 0 isn't counted, since some of the charge is in a band. If it is counted, then by HSE06's own states, at 0 and −1, (0/−1) lies 0.18 eV above the valence-band top. The energy of so spread a hole depends on the cell. At its one k-point, the perfect crystal's highest filled level lies 0.10 eV below the valence-band top, and the hole gains up to 0.13 eV by exchange with itself.", "Places off the site weren't searched at a charge of −1, and so small an ion may lie lower at one. Only the nearest neighbours are listed, so longer bonds may be left out."]}, "run_times": {"this_property": ["Our DFT code, r²SCAN single point (8 atoms, 4×4×4 k-mesh): 8 s on 4 vCPUs (Intel Xeon Platinum 8488C).", "Our DFT code, HSE06 single point with band energies (8 atoms, 5×5×5 k-mesh, bands at 1 k-point): 70 s on 16 vCPUs (AMD EPYC).", "Our DFT code, r²SCAN single point with band energies (8 atoms, 5×5×5 k-mesh, bands at 4 k-points): 10 s on 4 vCPUs (AMD EPYC).", "Our DFT code, r²SCAN DFPT permittivity and Born charges with their ground state (8 atoms, 4×4×4 k-mesh): 6.6 min on 4 vCPUs (AMD EPYC).", "Our DFT code, r²SCAN DFPT Γ-point phonons with their ground state (8 atoms, 4×4×4 k-mesh): 6.0 min on 16 vCPUs (AMD EPYC).", "pydefect, finite-size charge corrections, 6 runs: 1 to 3 s each on 4 vCPUs (AMD EPYC), summing to 11 s.", "Its runs, timed or not, include those on the perfect crystal, and the semilocal search for the defect's structures."]}}